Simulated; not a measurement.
{"formula": "K2MoO4", "space_group": "C2/m", "property": "lattice thermal conductivity", "of": {"temperature_K": 600}, "method": {"name": "the phonons' Boltzmann equation by relaxation times, with three-phonon and isotope scattering, and wave-like tunnelling between branches, on forces from r²SCAN", "program": "The DFT code and phono3py 4.13, with our own scripts for the force constants", "known_error": "In our tests near 300 K, some in PBEsol, crystals that were too anharmonic for this method or had imaginary modes came out at 0.3 to 4 times the measured value."}, "notes": ["An element's sites are numbered in the order in which the structure lists them.", "Wavevectors q are in the reciprocal axes of the conventional cell.", "The remaining notes are on the crystal's structure and ground state.", "In a wide-gap oxide of Ti, V, Nb, Ta, Mo or W, the gap in r²SCAN is typically 0 to 15% below the measured edge of absorption, by our tests."], "caution": "Some of these results are doubtful; see the notes after them.", "structure": {"cell": {"a": 12.344, "b": 6.052, "c": 7.513, "beta": 115.57}, "sites": [["K", "4i", 0.01, 0, 0.2352], ["K", "4i", 0.3443, 0, 0.2521], ["Mo", "4i", 0.3246, 0, 0.7751], ["O", "4i", 0.1682, 0, 0.6188], ["O", "4i", 0.4122, 0, 0.6405], ["O", "8j", 0.1422, 0.2616, 0.0746]], "relaxed_in": "r²SCAN", "starting_structure": "a measured one from the Crystallography Open Database"}, "values": {"conductivity_W_per_m_K": null}, "ground_state": {"method": "r²SCAN", "program": "dft", "energy_above_hull_meV_per_atom": 0, "magnetic_order": "none"}, "notes_on_the_results": {"notes": ["The conductivity isn't settled, since the fitted force constants give imaginary phonons, among them one of 5i cm⁻¹ at q = (1, 0, 1/2) (in the Brillouin zone of C2/m), with 60% of its kinetic energy on O (26% on O3 and 17% on O2) and 36% on K (31% on K2), which may be the fit's error or a real instability.", "With the imaginary modes simply left out, phono3py gives 0.70 W/(m K) at 600 K, as a mean over directions, with principal values from 0.63 to 0.77. That is by relaxation times and tunnelling, and without four-phonon scattering. It may be far off, and counts as no value. In our test in DFT, five real crystals with modes of up to 110i cm⁻¹ came out at 0.3 to 1.9 times their measured conductivities.", "In its harmonic spectrum, by frozen waves, a mode at Γ or on the zone's boundary is too soft, beside the calculation's noise, to be sure of its frequency or that it's real."]}, "run_times": {"this_property": ["Drawing of randomly displaced supercells: 2 s on 4 vCPUs (AMD EPYC).", "r²SCAN single point, 50 runs: from 8 s (70 atoms, 4 k-points) to 18 s (70 atoms, 2×2×2 k-mesh) on 16 vCPUs (AMD EPYC), summing to 8.9 min.", "r²SCAN single point, 54 runs: from 12 s (42 atoms, 4 k-points) to 26 s (42 atoms, 2×2×2 k-mesh) on 4 vCPUs (AMD EPYC), summing to 18 min.", "r²SCAN DFPT permittivity and Born charges with their ground state (14 atoms, 36 k-points, further k-points of its own for the field's response): 15 s on 16 vCPUs (AMD EPYC).", "phono3py, harmonic phonons, after a fit of force constants to given forces (14 atoms, 630 q-points): 77 s on 16 vCPUs (AMD EPYC).", "phono3py, phonon Boltzmann transport by relaxation times with three-phonon scattering, after a fit of force constants to given forces (14 atoms, 630 q-points): 3.7 min on 16 vCPUs (AMD EPYC).", "Together these used 5.0 vCPU-hours."]}}